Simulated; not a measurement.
{"material": "amorphous SiO₂/largely crystalline HfO₂ with an oxide layer of 50% In and 50% Sc", "family": "dipole layers between amorphous silica and largely crystalline hafnia", "design": {"dopant": "In", "codopant": "Sc", "share": 50}, "added_cations_1e14_per_cm2": {"In": 3.63, "Sc": 3.63}, "method": "Learned potentials made this structure. NEP89 quenched the two films, and PET-MAD relaxed them, and then, with every mass set to 25 u, melted the middle of the stack at 5000 K, held it at 3200 K for 4.5 ps, cooled it to 1400 K in 9 ps and then to 100 K, and relaxed it. r²SCAN at 500 eV (PAW, Γ point, dipole correction) then relaxed it for up to 12 steps, towards 0.12 eV/Å. Atoms tagged 0 stayed where the potentials put them, and those tagged 2 moved as one body. The undoped stacks' and crystalline oxides' values were calculated beforehand in the DFT code, with the same PAW files. A threshold shift is the vacuum step of a blank, which is the same stack with a layer of HfO₂, less this stack's.", "check_against_measurements": "This method missed its check: for six elements, differences between mean shifts were 0.32 V off, where 0.25 was allowed and predicting no change gives 0.44. That supports a large change's direction, and not its size. The other quantities are unchecked. No measured shift was compared for In. Measured with Sc alone, in other stacks: −0.05 V for a whole film of its oxide, with fixed charge taken out (Adachi et al., ECS Transactions 11(4), 157, 2007).", "limits": "There is no silicon channel, gate metal or fixed charge, and the layer was put at the interface by hand. The potentials have no explicit long-range electrostatics. PET-MAD's energies favour large dipoles more than r²SCAN's do, so it probably exaggerates differences between layers. The slab's free faces can set its gap. The melt's height is fixed by an assumed volume for each oxide, which the added thickness mostly repeats.", "note": "This is one small glass. Its step scatters from glass to glass by 0.6 to 1.2 V, depending on the layer, so only the mean of many is a prediction. A state's shares are as the DFT code divides it among the atoms, and another division would give other shares.", "zero_of_the_shifts": "The blank only adds HfO₂ to HfO₂, which should shift nothing, yet its vacuum step lies 0.26 ± 0.05 V from that of the stack with no layer, for an unknown cause. So the zero of these shifts is unsure by about that much, and those from the blank were mostly more negative than the measured ones. This layer's mean shift is negative from the blank and positive from the stack with no layer, so the calculation doesn't show which way it moves a threshold.", "threshold_shift_of_all_cells_V": {"mean": -0.08, "standard_error": 0.066, "cells": 127, "mean_from_the_stack_with_no_layer": 0.192}, "r2SCAN": {"vacuum_step_hafnia_less_silica_eV": 0.612, "slab_gap_eV": 2.677, "highest_filled_state_shares": {"O": 0.96, "Si": 0.0, "Hf": 0.04, "In": 0.0, "Sc": 0.0}, "lowest_empty_state_shares": {"O": 0.58, "Si": 0.1, "Hf": 0.01, "In": 0.3, "Sc": 0.01}, "threshold_shift_V": -1.562, "largest_force_left_eV_per_angstrom": 0.101, "dopants": {"In": {"effective_coordination_number": 4.25, "oxygen_bond_angstrom": 2.071, "share_of_its_oxygens_on_Si": 0.71, "share_of_its_oxygens_on_Hf": 0.29}, "Sc": {"effective_coordination_number": 5.48, "oxygen_bond_angstrom": 2.091, "share_of_its_oxygens_on_Si": 0.24, "share_of_its_oxygens_on_Hf": 0.9}}, "Si_O_Si_bridges": 41, "oxygens_on_one_Si": 14, "O_O_bonds": 0}, "structure_from_the_learned_potentials": {"cell_angstrom": [10.5, 10.5, 29.0], "elements": "O O O O Si O O Si O O O Si O O Si O O Si O O O O O O O O O O Si O Si O Si O O Si O Si O O O O Si O Si O O Si O O Si Si Si O O Si O O O O O Si Si O Si Si O Si Si Si O O O O O O O O O O Hf Hf Hf Hf Hf O Hf O O Hf Hf O O O O O O O O Hf O O O Hf Hf O Hf O O Hf Hf O Hf O O Hf O O O O O O Hf O O Hf Hf Hf O O Hf Hf Hf O Hf O O O O O O O O O In Sc O Sc O O O O O O O O In O In Sc O Sc O In", "tags": "01000010101100001000110010110110011101110110101010101000111111100011011021212121222121112212122222112212122111122221211112211211211122221111122111111111111111111111", "positions_angstrom": [[1.927, 1.31, 7.718], [4.461, 6.795, 12.448], [3.949, 4.829, 5.947], [0.362, 1.265, 5.598], [1.901, 1.433, 6.086], [4.692, 8.739, 5.463], [10.34, 1.447, 15.749], [2.369, 4.428, 6.077], [10.261, 3.958, 15.021], [0.579, 6.617, 7.521], [1.514, 9.45, 14.177], [4.095, 5.541, 13.461], [9.398, 4.539, 7.298], [5.057, 4.369, 8.148], [8.849, 8.543, 6.143], [2.846, 0.21, 5.571], [0.276, 9.554, 12.033], [0.757, 1.27, 8.835], [10.086, 7.746, 5.422], [2.122, 8.178, 5.942], [9.304, 8.938, 14.136], [8.876, 4.161, 10.943], [7.41, 8.107, 5.51], [7.438, 3.297, 8.524], [4.203, 4.177, 12.513], [5.612, 6.641, 6.757], [5.004, 8.023, 9.814], [2.122, 2.813, 15.46], [5.364, 5.053, 6.717], [0.851, 4.415, 11.909], [4.93, 2.874, 11.908], [6.166, 9.104, 7.581], [8.04, 3.655, 7.046], [4.938, 5.504, 14.876], [0.268, 5.105, 9.622], [9.058, 7.953, 9.283], [9.86, 1.13, 8.03], [10.466, 9.457, 10.492], [3.97, 1.421, 11.884], [0.47, 2.514, 9.9], [2.357, 2.89, 5.524], [8.884, 9.427, 10.024], [7.919, 5.516, 10.94], [6.804, 4.389, 6.236], [0.586, 2.533, 14.842], [1.598, 4.3, 7.533], [3.987, 9.342, 11.789], [5.981, 8.136, 6.274], [6.372, 0.219, 11.696], [1.528, 5.65, 5.322], [4.856, 0.105, 11.197], [9.491, 1.085, 6.443], [6.092, 3.866, 9.308], [8.904, 10.156, 5.991], [3.611, 9.394, 7.769], [0.962, 7.053, 6.004], [3.903, 8.187, 16.187], [0.126, 7.873, 9.952], [8.373, 6.613, 9.789], [0.971, 10.454, 9.744], [6.493, 5.047, 10.342], [6.647, 0.956, 13.166], [4.063, 7.785, 11.174], [8.875, 8.168, 7.717], [4.966, 9.235, 8.66], [0.256, 5.11, 8.036], [2.68, 7.272, 10.608], [10.465, 3.845, 10.703], [3.306, 9.262, 6.17], [0.255, 8.75, 13.454], [4.919, 0.081, 9.583], [8.444, 2.309, 6.223], [2.633, 6.519, 23.615], [1.649, 0.114, 17.466], [2.629, 1.27, 23.618], [2.793, 3.313, 18.114], [6.131, 8.959, 23.674], [5.528, 0.221, 14.072], [4.378, 1.309, 21.664], [6.326, 8.066, 14.998], [9.632, 5.148, 22.144], [4.381, 2.563, 23.248], [0.882, 7.811, 23.246], [8.595, 4.53, 16.377], [7.88, 7.812, 23.246], [4.642, 2.856, 16.349], [0.921, 10.134, 19.232], [9.578, 4.691, 20.081], [7.88, 1.312, 21.663], [0.882, 2.561, 23.247], [9.87, 7.606, 17.43], [2.632, 8.96, 23.678], [5.25, 2.633, 19.147], [0.883, 4.033, 21.858], [0.877, 1.311, 21.662], [2.632, 3.711, 23.676], [9.63, 6.516, 23.616], [7.878, 6.562, 21.661], [0.124, 2.611, 18.765], [4.574, 0.772, 19.593], [6.13, 6.518, 23.616], [9.632, 3.707, 23.669], [8.408, 7.624, 18.955], [2.634, 10.398, 22.149], [5.252, 9.832, 15.857], [6.131, 1.27, 23.618], [6.131, 5.148, 22.145], [9.082, 6.25, 15.343], [0.78, 8.293, 18.62], [8.88, 2.268, 19.656], [0.981, 4.403, 18.685], [7.881, 9.285, 21.858], [6.131, 10.398, 22.148], [9.632, 8.956, 23.669], [6.132, 3.71, 23.673], [4.302, 4.426, 19.3], [4.379, 6.56, 21.659], [7.19, 5.855, 17.201], [2.494, 5.004, 19.968], [1.607, 5.161, 16.797], [6.1, 5.218, 19.953], [4.381, 4.033, 21.858], [4.381, 7.81, 23.246], [9.818, 5.524, 17.816], [0.984, 1.944, 13.365], [7.882, 2.563, 23.246], [3.37, 4.422, 16.112], [7.97, 5.686, 19.285], [4.381, 9.283, 21.859], [0.771, 7.635, 15.931], [5.574, 6.912, 16.559], [6.434, 2.252, 17.242], [9.633, 10.398, 22.146], [0.885, 9.284, 21.859], [2.632, 5.148, 22.146], [7.881, 4.034, 21.857], [7.699, 1.18, 18.556], [7.849, 6.238, 12.344], [7.393, 3.147, 15.78], [9.636, 0.208, 19.943], [8.993, 9.347, 17.032], [9.632, 1.266, 23.619], [0.88, 6.559, 21.661], [4.609, 0.495, 17.61], [8.789, 0.198, 15.414], [7.522, 9.538, 18.541], [2.615, 5.447, 14.184], [2.963, 1.583, 16.877], [0.447, 7.149, 13.161], [8.148, 0.901, 13.61], [6.88, 0.453, 16.339], [6.066, 8.566, 17.56], [3.346, 0.194, 15.376], [6.092, 10.194, 20.025], [5.28, 2.876, 10.316], [2.732, 10.498, 20.001], [7.94, 7.348, 14.015], [7.908, 3.646, 18.322], [1.093, 6.369, 11.34], [0.706, 5.861, 14.973], [4.388, 5.494, 17.588], [2.142, 9.071, 16.163], [6.168, 2.516, 12.855], [2.582, 0.693, 13.519]]}, "structure_after_r2SCAN": {"cell_angstrom": [10.5, 10.5, 29.0], "elements": "O O O O Si O O Si O O O Si O O Si O O Si O O O O O O O O O O Si O Si O Si O O Si O Si O O O O Si O Si O O Si O O Si Si Si O O Si O O O O O Si Si O Si Si O Si Si Si O O O O O O O O O O Hf Hf Hf Hf Hf O Hf O O Hf Hf O O O O O O O O Hf O O O Hf Hf O Hf O O Hf Hf O Hf O O Hf O O O O O O Hf O O Hf Hf Hf O O Hf Hf Hf O Hf O O O O O O O O O In Sc O Sc O O O O O O O O In O In Sc O Sc O In", "tags": "01000010101100001000110010110110011101110110101010101000111111100011011021212121222121112212122222112212122111122221211112211211211122221111122111111111111111111111", "positions_angstrom": [[1.927, 1.31, 7.718], [4.764, 6.762, 12.355], [3.949, 4.829, 5.947], [0.362, 1.265, 5.598], [1.901, 1.433, 6.086], [4.692, 8.739, 5.463], [10.772, 1.4, 15.654], [2.369, 4.428, 6.077], [10.765, 3.878, 14.961], [0.579, 6.617, 7.521], [1.878, 9.377, 14.182], [4.485, 5.525, 13.402], [9.398, 4.539, 7.298], [5.057, 4.369, 8.148], [8.849, 8.543, 6.143], [2.846, 0.21, 5.571], [0.661, 9.412, 11.982], [0.757, 1.27, 8.835], [10.086, 7.746, 5.422], [2.122, 8.178, 5.942], [9.687, 8.852, 14.053], [8.938, 4.099, 10.882], [7.41, 8.107, 5.51], [7.438, 3.297, 8.524], [4.6, 4.137, 12.512], [5.612, 6.641, 6.757], [5.11, 8.007, 9.758], [2.634, 2.722, 15.258], [5.364, 5.053, 6.717], [0.94, 4.365, 11.889], [5.256, 2.805, 11.919], [6.166, 9.104, 7.581], [8.04, 3.655, 7.046], [5.361, 5.5, 14.781], [0.347, 5.073, 9.616], [9.182, 7.913, 9.27], [9.86, 1.13, 8.03], [10.637, 9.37, 10.499], [4.303, 1.374, 11.925], [0.515, 2.493, 9.892], [2.357, 2.89, 5.524], [9.028, 9.33, 10.11], [8.041, 5.491, 10.859], [6.804, 4.389, 6.236], [1.056, 2.457, 14.738], [1.598, 4.3, 7.533], [4.279, 9.325, 11.804], [5.981, 8.136, 6.274], [6.701, 0.231, 11.425], [1.528, 5.65, 5.322], [5.129, 0.086, 11.17], [9.491, 1.085, 6.443], [6.125, 3.892, 9.301], [8.904, 10.156, 5.991], [3.611, 9.394, 7.769], [0.962, 7.053, 6.004], [4.389, 8.135, 16.207], [0.276, 7.813, 9.879], [8.514, 6.524, 9.656], [1.011, 10.434, 9.688], [6.572, 5.082, 10.305], [7.124, 0.853, 12.93], [4.264, 7.782, 11.172], [8.875, 8.168, 7.717], [4.966, 9.235, 8.66], [0.256, 5.11, 8.036], [2.84, 7.324, 10.66], [10.53, 3.814, 10.701], [3.306, 9.262, 6.17], [0.659, 8.651, 13.435], [4.945, 0.079, 9.561], [8.444, 2.309, 6.223], [3.2, 6.168, 23.388], [2.246, 0.283, 17.225], [3.196, 0.919, 23.39], [3.316, 3.154, 17.922], [6.698, 8.608, 23.446], [6.1, -0.012, 13.819], [4.945, 0.958, 21.436], [6.716, 7.932, 14.88], [10.198, 4.797, 21.916], [4.948, 2.212, 23.02], [1.449, 7.46, 23.018], [9.08, 4.447, 16.242], [8.447, 7.461, 23.018], [5.205, 2.857, 16.148], [1.456, 10.58, 19.018], [10.14, 4.352, 19.851], [8.447, 0.961, 21.435], [1.448, 2.21, 23.019], [10.485, 7.637, 17.436], [3.198, 8.609, 23.45], [5.767, 2.472, 18.959], [1.45, 3.682, 21.63], [1.444, 0.96, 21.434], [3.198, 3.36, 23.448], [10.197, 6.165, 23.388], [8.445, 6.211, 21.433], [0.725, 2.19, 18.75], [5.147, 0.58, 19.369], [6.696, 6.168, 23.388], [10.198, 3.356, 23.441], [9.011, 7.502, 18.9], [3.2, 10.047, 21.921], [5.794, 9.714, 15.658], [6.698, 0.919, 23.39], [6.698, 4.797, 21.917], [9.525, 6.113, 15.157], [1.403, 8.648, 18.296], [9.324, 2.047, 19.533], [1.499, 4.159, 18.547], [8.448, 8.934, 21.63], [6.698, 10.048, 21.92], [10.198, 8.605, 23.441], [6.698, 3.359, 23.445], [4.854, 4.263, 19.143], [4.946, 6.209, 21.431], [7.687, 5.763, 17.134], [3.002, 4.776, 19.77], [2.096, 5.022, 16.726], [6.69, 4.968, 19.749], [4.948, 3.682, 21.631], [4.948, 7.459, 23.018], [10.353, 5.468, 17.704], [1.355, 1.849, 13.249], [8.448, 2.212, 23.019], [3.853, 4.372, 15.995], [8.555, 5.542, 19.128], [4.948, 8.932, 21.631], [1.267, 7.528, 15.856], [6.056, 6.857, 16.527], [6.966, 2.156, 17.026], [10.2, 10.047, 21.918], [1.452, 8.933, 21.632], [3.198, 4.797, 21.918], [8.447, 3.684, 21.629], [8.148, 1.03, 18.383], [8.081, 6.281, 12.217], [7.9, 3.102, 15.566], [10.059, -0.031, 19.732], [9.481, 9.241, 16.873], [10.198, 0.915, 23.391], [1.447, 6.208, 21.434], [5.236, 0.43, 17.369], [9.263, 0.141, 15.203], [8.139, 9.392, 18.496], [3.017, 5.4, 14.106], [3.643, 1.524, 16.611], [0.836, 7.06, 13.138], [8.649, 0.811, 13.308], [7.386, 0.439, 16.03], [6.67, 8.506, 17.413], [3.908, 0.051, 15.171], [6.625, 9.954, 19.828], [5.42, 2.849, 10.298], [3.302, 10.372, 19.767], [8.36, 7.25, 13.957], [8.499, 3.466, 18.108], [1.298, 6.291, 11.289], [1.141, 5.782, 14.921], [4.878, 5.398, 17.487], [2.605, 9.007, 16.226], [6.564, 2.42, 12.744], [2.91, 0.569, 13.463]]}, "run_times": ["melt and quench of 2 cells with the learned potential PET-MAD, 64 runs (164 atoms): 2,557 to 7,213 s each on 4 vCPUs (AMD EPYC, Intel Xeon).", "r²SCAN relaxation, 128 runs (164 atoms): 101 to 719 s each on 16 vCPUs (AMD EPYC, Intel Xeon).", "HSE06 single point, 4 runs (164 atoms): 594 to 761 s each on 16 vCPUs (AMD EPYC, Intel Xeon)."]}